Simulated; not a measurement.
{"formula": "AgZn2In2", "space_group": "P4/mbm", "property": "optical response and colour of a metal", "method": {"name": "r²SCAN", "program": "dft", "known_error": "In our tests on 21 metals, its reflectance near 633 nm missed the measured one by 4 percentage points in the median, but by 19 to 28 in copper, TiN and AuAl₂, and in an earlier test by 38 in VN."}, "notes": ["The spectrum is that of independent particles, without local fields or spin–orbit coupling. The free electrons' damping isn't calculated, but taken as 0.1 eV. The transitions between bands are smeared by 0.1 eV, and their lifetimes, which would smooth peaks and dips, are left out.", "A reflectance is a flat surface's at normal incidence, and the colour is that of its mirror reflection in daylight. They and ε are means over polarisations. The film is free-standing and has that mean ε, and the sunlight is AM1.5G. The sphere is far smaller than the wavelength, and a value for a range is a mean over photon energy.", "r²SCAN puts the filled d bands of Ag too high, so any transitions from them begin too low, in a true metal by some tenths of an eV.", "The lowest plasmon is taken as the first energy at which ε₁ rises through zero with an ε₂ under 2, or under 5 if that zero is sharp. The strongest peak of energy loss can lie far higher. Over 8 eV ε₁ often grazes zero, so the plasmon can be many eV wide, and another zero could have counted. Its energy hasn't been tested against measurement."], "structure": {"cell": {"a": 6.873, "c": 4.193}, "sites": [["Ag", "2a", 0, 0, 0], ["Zn", "4g", 0.1315, 0.6315, 0], ["In", "4h", 0.3257, 0.8257, 0.5]], "relaxed_in": "r²SCAN", "starting_structure": "a calculated one from the Alexandria database"}, "values": {"unscreened_plasma_energy_of_free_electrons_eV": 8.46, "least_unscreened_plasma_energy_over_polarisations_eV": 7.68, "polarisation_of_plasmon_and_onset": "along c", "lowest_plasmon_eV": 10.74, "interband_onset_eV": null, "reflectance_percent": {"450 nm": 86, "550 nm": 84, "633 nm": 85, "650 nm": 86}, "permittivity_at_633_nm": {"ε1": -33, "ε2": 19}, "interband_ε2": {"0.5 eV": 101, "0.75 eV": 74, "1 eV": 61, "1.25 eV": 45, "1.5 eV": 35, "2 eV": 18, "3 eV": 5.8, "5 eV": 1.6}, "plasmonic_quality_−ε1/ε2_at_633_nm": 1.7, "colour_CIELAB": {"L*": 94, "a*": 1, "b*": -1, "C*": 1}, "sunlight_absorbed_by_an_opaque_piece_percent": 13, "daylight_through_a_10_nm_film_percent": 15, "width_of_hyperbolic_range_eV": 0.0, "absorption_of_a_small_sphere_in_water_um2_per_um3": {"400 to 700 nm": 5.5, "700 to 1350 nm": 1.2}, "mean_interband_ε2_from_800_to_2500_nm": 60}, "ground_state": {"method": "r²SCAN", "program": "dft", "energy_above_hull_meV_per_atom": 115, "magnetic_order": "none"}, "notes_on_the_results": {"notes": ["The free electrons' plasma energy is 8.46 eV (7.7 across c and 9.8 along c). The plasmon is given for light polarised along c, where the crystal conducts best. With the transitions between bands, the lowest plasmon lies at 10.74 eV, where that polarisation's ε₁ rises through zero and ε₂, with the free electrons' part, is 0.66.", "For light polarised along c, the ε₂ of the transitions between bands is already over 1 at 0.3 eV, the lowest energy that is looked at, so no onset is given. A clear window, in which it stays under 1 just above the plasmon, is looked for only where the plasmon lies under 5 eV.", "At 633 nm, depending on the polarisation, it reflects 84% across c and 87% along c, a contrast of 3 points.", "The absorption of a small sphere of it in water has no strong, clear peak between 0.5 and 5 eV, but rises to 222 μm² per μm³ by 5 eV. The sphere's plasmon needs ε₁ near −3.5 and a small ε₂."]}, "run_times": {"this_property": ["r²SCAN single point with independent-particle optics (10 atoms, 300 k-points, 150-point k-mesh for the optics, 130 bands, k·p interpolation between the k-points): 1.9 min on 4 vCPUs (Intel Xeon)."]}}